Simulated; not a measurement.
{"formula": "HgBeTe2", "space_group": "Pna2_1", "property": "spin–orbit splittings at the band edges", "method": {"name": "r²SCAN with spin–orbit coupling", "program": "dft", "known_error": "In our tests on 11 semiconductors with no atom heavier than tellurium, r²SCAN's split-off energies were typically 5% under the measured ones (in Carrier and Wei, arXiv:cond-mat/0403409), while its gaps are usually too narrow, and its spin splittings have had only one test against measurement (Sakano et al., arXiv:1205.3005)."}, "notes": ["The bands, and so the gap, were made self-consistent with spin–orbit coupling, with no atom moved.", "The remaining notes are on the crystal's structure and ground state.", "The gap in r²SCAN+rVV10 is typically 20 to 30% too narrow, by our tests.", "With spin–orbit coupling a gap in r²SCAN+rVV10 is usually too narrow, so it needn't be nearer the real one than the gap without."], "caution": "Some of these results are doubtful; see the notes after them.", "values": {"r²SCAN_gap_without_the_coupling_eV": 1.46, "r²SCAN_gap_with_the_coupling_eV": 1.17, "valence_top_at": "Γ", "conduction_bottom_at": "Γ", "valence_spin_splitting_meV": 0, "valence_spin_splitting_coefficient_α_eV_Å": 0.07, "conduction_spin_splitting_meV": 0, "conduction_spin_splitting_coefficient_α_eV_Å": 0.26}, "structure": {"cell": {"a": 7.326, "b": 8.576, "c": 7.052}, "sites": [["Hg", "4a", 0.0863, 0.1244, 0], ["Be", "4a", 0.0735, 0.6259, 0.0058], ["Te", "4a", 0.0599, 0.6013, 0.6588], ["Te", "4a", 0.1067, 0.1481, 0.6034]], "relaxed_in": "r²SCAN+rVV10", "starting_structure": "a calculated one from the Alexandria database"}, "ground_state": {"method": "r²SCAN+rVV10", "program": "dft", "energy_above_hull_meV_per_atom": 14, "magnetic_order": "none"}, "notes_on_the_results": {"notes": ["Without the coupling, the valence edge at Γ has three levels within 153 meV. With it, the second pair of levels there lies 94 meV lower than the first, and the third 879 meV lower. The closest fit to one threefold level has a split-off energy of 822 meV. That doesn't count as a value, since without the coupling another level lies 754 meV lower, and the coupling here may be strong enough to mingle the two.", "Without the coupling, the conduction edge at Γ has three levels within 274 meV. With it, the second pair of levels there lies 106 meV higher than the first, and the third 295 meV higher. The closest fit to one threefold level has a split-off energy of 96 meV. That doesn't count as a value, since unrelated levels can fit an energy so far under their spread by chance.", "Spins at the valence edge: the band's two branches lie within 1 meV of each other. Near Γ they part by 2αk, with a linear coefficient α of 0.07 eV Å along [0 1 0] and next to nothing across it. The two branches carry next to no spin. What they have is about 2% of a full spin, and its share on one axis, 100%, doesn't count.", "Spins at the conduction edge: the band's two branches lie within 1 meV of each other. Near Γ they part by 2αk, with a linear coefficient α of 0.26 eV Å along [0 1 0], 0.20 along [1 0 0], and next to nothing at right angles to both. The spins circle round the point at right angles to k, in Rashba's pattern. Their component along any one axis makes up at most 55% of their squared length, with each direction of k weighted by its splitting squared. Rashba's pattern makes up 100% of the spins' squared length, with the same weights."]}, "run_times": {"this_property": ["r²SCAN single point, 2 runs (16 atoms): 15 s (24 k-points) and 48 s (96 k-points) on 4 vCPUs (AMD EPYC).", "r²SCAN single point with band energies (16 atoms, 24 k-points, bands at 54 k-points): 21 s on 16 vCPUs (AMD EPYC).", "r²SCAN single point with band energies, 3 runs (16 atoms, 24 k-points): from 20 s (bands at 6 k-points) to 32 s (bands at 14 k-points) on 4 vCPUs (AMD EPYC), summing to 78 s.", "r²SCAN+SOC single point with band energies (16 atoms, 24 k-points, with a search for the band edges over many further k-points): 2.8 min on 16 vCPUs (AMD EPYC).", "Together these used 60 vCPU-minutes."]}}